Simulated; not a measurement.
{"formula": "AlSb", "space_group": "F-43m", "property": "the elastic constants, and the bulk, shear and Young's moduli", "method": {"name": "small strains, starting from the crystal as relaxed in PBE", "program": "our DFT code", "run_in": "PBE", "as_run": ["Our DFT code strained the relaxed crystal, in PBE."], "in_general": "The cell is strained slightly along each independent direction, its atoms are relaxed, and the elastic constants are read from the stresses, in the ground state's own method and magnetic order. The moduli are Hill's means for a dense polycrystal at 0 K. They say how a perfect crystal gives at first, and nothing of when it yields or breaks. Our DFT code, VASP or ABINIT gives the forces and stresses, and our own scripts fit the constants to them. Outside our DFT code they also relax the atoms, and they correct VASP's stress for its cutoff."}, "notes": ["Our DFT code strained the relaxed crystal, in PBE."], "structure": {"cell": {"a": 6.226}, "sites": [["Al", "4a", 0, 0, 0], ["Sb", "4c", 0.25, 0.25, 0.25]], "relaxed_in": "PBE", "starting_structure": "a measured one from the Crystallography Open Database"}, "values": {"bulk_modulus_in_GPa": 49, "shear_modulus_in_GPa": 29, "Young's_modulus_in_GPa": 73}, "notes_on_the_results": {"notes": ["Elastic constants in GPa (atoms relaxed under strains of about 1%): C₁₁ = 76.7, C₁₂ = 35.6, C₄₄ = 36.8.", "A polycrystal, by Hill's mean: bulk modulus 49.3 GPa, shear modulus 29.1 GPa, Young's modulus 73.0 GPa, Poisson's ratio 0.25."]}, "run_times": {"this_calculation": ["Our DFT code, PBE relaxation in a fixed cell for the elastic constants, 2 runs (2 atoms, 7×7×7 k-mesh, 3 steps): 3 to 4 s each on 4 vCPUs (Intel Xeon)."]}}